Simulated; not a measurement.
{"formula": "Ti7TaN8", "space_group": "Fm-3m", "property": "electric field gradients and quadrupole couplings", "method": {"name": "r²SCAN", "program": "dft", "known_error": "In our tests on 74 crystals, 83 quadrupole couplings of various elements lay typically 10% from the measured ones, and within 25% four times in five, though small ones can be far off."}, "notes": ["The gradients are for atoms at rest. Vzz is the tensor's principal value of largest size. A coupling is the size of eQVzz/h, for the isotope's tabulated quadrupole moment Q (Stone, IAEA, INDC(NDS)-0833, 2021). A site's number counts its element's sites in the structure's order.", "Spin–orbit coupling is left out, which can move the gradients at and beside Ta. In our tests it moved some heavy elements' by next to nothing, and Bi's in Bi₂Se₃ by over half."], "values": {"sites": {"Ti1": {"Vzz_1e21_V_per_m2": 0.0}, "Ti2": {"Vzz_1e21_V_per_m2": 0.36, "asymmetry": 0.03, "isotope": "49Ti", "quadrupole_coupling_size_MHz": 2.18, "highest_NQR_line_MHz": 0.466}, "Ta": {"Vzz_1e21_V_per_m2": 0.0}, "N1": {"Vzz_1e21_V_per_m2": 0.0}, "N2": {"Vzz_1e21_V_per_m2": -0.19, "asymmetry": 0.0, "Vzz_axis": "along ⟨100⟩ (along its bonds to Ta and Ti)", "isotope": "14N", "quadrupole_coupling_size_MHz": 0.093, "highest_NQR_line_MHz": 0.07}}}, "structure": {"cell": {"a": 8.513}, "sites": [["Ti", "4a", 0, 0, 0], ["Ti", "24d", 0, 0.25, 0.25], ["Ta", "4b", 0.5, 0.5, 0.5], ["N", "8c", 0.25, 0.25, 0.25], ["N", "24e", 0.2483, 0, 0]], "relaxed_in": "r²SCAN", "starting_structure": "an ordered model of a disordered alloy, made by putting other elements into a structure from the Materials Project or the Crystallography Open Database and relaxing it with the learned potential PET-OMat"}, "ground_state": {"method": "r²SCAN", "program": "dft", "energy_above_hull_meV_per_atom": 30, "magnetic_order": "none"}, "notes_on_the_results": {"notes": ["By Löwdin's projections, N2's p orbital along the axis of Vzz holds 1.44 electrons, and the two across it 1.43 each on average. These counts move charge from anions to cations, so they compare only between sites with like neighbours, and to about 0.03 electron. In our tests an imbalance of under 0.2 electron followed the gradient poorly.", "At Ti2, a coarser mesh of k-points may change the gradient by up to a quarter, or by 0.04 × 10²¹ V/m² where it is small."]}, "run_times": {"this_property": ["r²SCAN single point with electric field gradients, 2 runs (16 atoms): 11 s (8×8×8 k-mesh) and 15 s (11×11×11 k-mesh) on 4 vCPUs.", "r²SCAN single point (16 atoms, 11×11×11 k-mesh): 27 s on 4 vCPUs (Intel Xeon).", "Together these used 3.5 vCPU-minutes."]}}